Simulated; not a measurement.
{"formula": "Ba7Ti2Ta4O21", "space_group": "R-3m", "property": "band gap under pressure", "method": {"name": "r²SCAN, from cells of slightly less and more volume with the shape and atoms relaxed, at 0 K", "program": "dft", "known_error": "In our tests of r²SCAN on nine mostly stiff crystals without moments, the gap's dE/d ln V was on average 1.0 eV from the measured one and its dE/dP 7 meV per GPa, though a soft crystal's error per GPa can be many times that."}, "notes": ["The slopes leave out spin–orbit coupling, which can change them.", "The remaining notes are on the crystal's structure and ground state.", "In a wide-gap oxide of Ti, V, Nb, Ta, Mo or W, the gap in r²SCAN is typically 0 to 15% below the measured edge of absorption, by our tests."], "caution": "Some of these results are doubtful; see the notes after them.", "values": {"gap_slope_with_pressure_meV_per_GPa": -26.5, "gap_slope_with_log_volume_eV": 3.4, "least_direct_gap_slope_with_log_volume_eV": null, "hydrostatic_bulk_modulus_GPa": 128}, "structure": {"cell": {"a": 5.767, "c": 49.67}, "sites": [["Ba", "3a", 0, 0, 0], ["Ba", "6c", 0, 0, 0.1503], ["Ba", "6c", 0, 0, 0.2357], ["Ba", "6c", 0, 0, 0.3818], ["Ti", "6c", 0, 0, 0.0747], ["Ta", "6c", 0, 0, 0.3081], ["Ta", "6c", 0, 0, 0.4553], ["O", "9e", 0.5, 0, 0], ["O", "18h", 0.1634, 0.8366, 0.0924], ["O", "18h", 0.1637, 0.8363, 0.4726], ["O", "18h", 0.1643, 0.8357, 0.7127]], "relaxed_in": "r²SCAN", "starting_structure": "a guess, made by putting other elements into another crystal's structure, and relaxing or resizing it with learned potentials"}, "ground_state": {"method": "r²SCAN", "program": "dft", "energy_above_hull_meV_per_atom": 2, "band_gap_eV": 3.34, "band_gap_with_spin_orbit_eV": 3.27, "magnetic_order": "none"}, "notes_on_the_results": {"notes": ["With 2% less and more volume (steps of 0.02 in ln V), and the shape and atoms relaxed, the pressure changes by +2.70 and −2.43 GPa, which is a bulk modulus of 128 GPa. Each 1% of volume changes a by 0.29% and c by 0.41%.", "The r²SCAN gap changes by −74 meV when squeezed and by +62 meV when stretched, so dE/d ln V is 3.40 eV and dE/dP is −26.5 meV per GPa.", "The least direct gap changes by −79 meV when squeezed and by +64 meV when stretched. Those make no single slope. The squeezed side alone gives a dE/d ln V of 3.95 eV and the stretched side 3.18, and neither counts as a result."]}, "run_times": {"this_property": ["r²SCAN relaxation in a fixed cell, 5 runs (34 atoms, 100 k-points): from 21 s (4 steps) to 30 s (7 steps) on 16 vCPUs (AMD EPYC), summing to 2.1 min.", "r²SCAN single point with band energies, 3 runs (34 atoms, 25 k-points, bands at 16 k-points): 9 to 11 s each on 16 vCPUs (AMD EPYC), summing to 29 s.", "Together these used 42 vCPU-minutes."]}}